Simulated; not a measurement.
{"formula": "YBO2Te", "space_group": "Cmc2_1", "property": "electronic permittivity and Born charges", "method": {"name": "HSE06 perturbation theory, with the ions held, on the structure from r²SCAN", "program": "dft", "known_error": "In our tests of HSE06 on 19 crystals without moments, the electronic permittivity was typically 2% from the measured one, and at worst 35% too low."}, "notes": ["The indices and the reflectance, at normal incidence, hold well below the gap and above the vibrations, and the polarisability is by Clausius and Mossotti's relation. A single permittivity is a mean over directions, and the single index and the reflectance follow from the mean electronic permittivity. The principal indices are listed lowest first, and the birefringence is their spread.", "Tensors have x along a and y in the plane of a and b, and a Born tensor is that of the atom at its site's listed position, with a row for each direction of the field. An element's sites are numbered in the structure's order.", "The structure's stability wasn't tested in HSE06.", "The values leave out spin–orbit coupling.", "The remaining notes are on the crystal's structure and ground state.", "The gap in r²SCAN is typically 20 to 30% too narrow, by our tests."], "caution": "Some of these results are doubtful; see the notes after them.", "structure": {"cell": {"a": 6.101, "b": 16.483, "c": 4.229}, "sites": [["Y", "4a", 0, 0.1783, 0], ["B", "4a", 0, 0.0403, 0.4151], ["O", "4a", 0, 0.0308, 0.0871], ["O", "4a", 0, 0.1164, 0.5153], ["Te", "4a", 0, 0.3227, 0.5057]], "relaxed_in": "r²SCAN", "starting_structure": "a guess, made by putting other elements into another crystal's structure, and relaxing or resizing it with learned potentials"}, "values": {"electronic_permittivity": 4.43, "refractive_index": 2.1, "principal_refractive_indices": [1.857, 2.081, 2.347], "birefringence": 0.49, "reflectance_below_the_gap": 0.127, "electronic_polarisability_Å3_per_formula_unit": 13.5, "electronic_permittivity_tensor": [[5.51, 0, 0], [0, 3.45, 0], [0, 0, 4.33]], "born_charges_e": [{"site": "Y", "mean": 3.73, "tensor": [[4.74, 0, 0], [0, 2.75, 0.05], [0, -0.05, 3.71]]}, {"site": "B", "mean": 2.59, "tensor": [[0.87, 0, 0], [0, 4.15, 0.02], [0, -0.19, 2.74]]}, {"site": "O1", "mean": -1.98, "tensor": [[-0.71, 0, 0], [0, -2.92, -0.86], [0, -0.63, -2.31]]}, {"site": "O2", "mean": -2.25, "tensor": [[-1.26, 0, 0], [0, -2.97, -0.48], [0, -0.33, -2.51]]}, {"site": "Te", "mean": -2.09, "tensor": [[-3.64, 0, 0], [0, -1.0, 0.01], [0, 0, -1.63]]}]}, "ground_state": {"method": "r²SCAN", "program": "dft", "energy_above_hull_meV_per_atom": 0, "magnetic_order": "none"}, "notes_on_the_results": {"notes": ["Those differ slightly, which adds to the error of any difference between the runs, and can by itself fail a check.", "The field's k-mesh was a little too coarse. So HSE06's response is corrected by two thirds of the change that r²SCAN shows from that mesh to a converged one, since HSE06's electronic permittivity changed by about that share in our tests. Uncorrected, the mean electronic permittivity is 4.36."]}, "run_times": {"this_property": ["HSE06 single point (10 atoms, 24 k-points): 11 s on 16 vCPUs (AMD EPYC).", "HSE06 DFPT permittivity and Born charges with their ground state (10 atoms, 24 k-points): 12 min on 16 vCPUs (AMD EPYC).", "r²SCAN DFPT permittivity and Born charges with their ground state (10 atoms, 24 k-points): 77 s on 4 vCPUs (AMD EPYC).", "r²SCAN DFPT permittivity and Born charges with their ground state (10 atoms, 80 k-points, further k-points of its own for the field's response): 26 s on 16 vCPUs (AMD EPYC).", "Together these used 3.5 vCPU-hours."]}}